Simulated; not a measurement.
{"material": "amorphous Zr₆₆Y₂₃Nb₁₁ oxide", "family": "amorphous high-κ oxides", "design": {"base": "Zr", "second": "Y", "second_percent": 23, "third": "Nb", "third_percent": 11, "fourth": null, "fourth_percent": 0, "nitrogen": 0}, "nominal_atomic_percent": {"Nb": 3.74, "O": 65.99, "Y": 7.82, "Zr": 22.45}, "method": "One cell of this glass, which learned potentials quenched from the melt and DFT then relaxed. One cell's values scatter about the glass's. Springs kept the hot anions from pairing. So fast a quench leaves more disorder than a real glass has, and the composition may really crystallise or unmix. VASP then calculated the cells in r²SCAN+rVV10 at one k-point, without spin. A cell counts as relaxed if no force is over 0.15 eV/Å. A learned potential proposes how the ions follow a strain or a field, and directions in which it slides are pinned. That can leave one cell's modulus a fifth too high. The moduli are Voigt's averages, an upper bound. Neighbours are counted within 1.32 times the cation's usual distance to its three nearest anions, and their means are over the cations. The mean bond length averages each kind of bond's median. The formation energy is from the elements' crystals and molecules, whose runs had their own cutoff and k-meshes, with no correction. The electrons' responses are plain r²SCAN's. The spectrum is of independent electrons on a finer mesh, with the empty bands raised by HSE06's shift. Tauc's line is fitted where α is 30,000 to 200,000 per cm, and no gap is given where it ends well below the cells' lowest transitions. The index is at 633 nm, from ε∞ in a finite field, with that spectrum's dispersion.", "check_against_measurements": {"summary": "Against measurements on dense films and bulk glasses of oxides and oxynitrides, this method's mean error, and its root-mean-square error in a change, were: density 1% low and 5% (45 cases); Young's modulus 18% low and 21% (29 cases); index 1% high and 3% (34 cases); dielectric constant κ 3% low and 37% (76 cases); Tauc gap 13% low and 23% (31 cases, and 1 with no value). Over amorphous materials of all sorts, they were 1% high and 2% for 50 bond lengths, and 1% high and 13% for 53 coordination numbers. No formation energy or thermal conductivity was compared.", "properties": {"density": {"bar": "met", "least_change_taken_as_resolved": "12%"}, "Young's modulus": {"bar": "missed, with an error in a change of 21% (23% among films), against a bar of 11% and 64% for predicting no change", "least_change_taken_as_resolved": "26%"}, "refractive index": {"bar": "missed, with an error in a change of 4.1% among films, against a bar of 3.5% and 19% for predicting no change", "least_change_taken_as_resolved": "7%"}, "dielectric constant κ": {"bar": "missed, with an error in a change of 37% (45% among films), against a bar of 15% and 90% for predicting no change", "least_change_taken_as_resolved": "57%"}, "Tauc gap": {"bar": "missed, with an error in a change of 23%, against a bar of 9% and 39% for predicting no change", "least_change_taken_as_resolved": "26%"}, "mean bond length": {"bar": "missed, with an error in a change of 2.7% among films, against a bar of 2% and 22% for predicting no change", "least_change_taken_as_resolved": "4%"}, "mean coordination number": {"bar": "missed, with an error in a change of 13% (15% among films), against a bar of 10% and 69% for predicting no change", "least_change_taken_as_resolved": "17%"}}}, "known_limit": "In the comparison with measurements, five of nine films with much La or Zr had a calculated κ of 1.6 to 1.8 times the measured one, though two of LaLuO₃ had a third too little. So a rise in κ that comes from adding either may not be real.", "atoms_in_the_cell": {"Nb": 3, "O": 64, "Y": 7, "Zr": 23}, "density_g_per_cm3": 5.416, "youngs_modulus_gpa": 141.693, "mean_coordination": 6.545, "mean_bond_length_angstrom": 2.157, "formation_energy_ev_per_atom": -3.62, "bulk_modulus_gpa": 141.77, "shear_modulus_gpa": 53.131, "failures": [], "structure_from_the_learned_potential": {"cubic_cell_side_angstrom": 10.73, "positions_angstrom": {"Nb": [[1.372, 5.884, 10.099], [2.965, 4.031, 7.766], [3.811, 8.559, 4.478]], "O": [[7.26, 6.623, 2.255], [1.005, 9.826, 7.439], [2.531, 6.136, 8.293], [6.076, 7.057, 7.703], [5.765, 4.095, 2.833], [2.282, 7.482, 3.315], [3.077, 2.504, 2.705], [5.235, 6.894, 0.773], [5.977, 2.734, 5.243], [8.537, 10.551, 7.524], [8.517, 4.466, 1.876], [7.845, 8.001, 5.446], [3.086, 9.533, 5.974], [3.909, 9.789, 0.432], [5.463, 10.713, 7.16], [1.357, 2.686, 7.462], [2.076, 4.024, 9.519], [9.517, 2.347, 9.136], [3.178, 9.926, 3.307], [9.681, 10.477, 2.964], [6.586, 9.304, 2.065], [10.673, 5.305, 8.824], [7.561, 0.358, 4.716], [6.846, 3.388, 8.011], [8.902, 2.43, 6.094], [8.508, 5.485, 7.329], [4.766, 7.172, 3.36], [7.514, 6.225, 10.254], [8.38, 0.637, 0.812], [3.507, 8.754, 8.705], [10.036, 7.665, 3.791], [4.756, 4.837, 8.259], [10.433, 6.262, 0.34], [3.055, 4.942, 3.363], [6.096, 5.447, 5.19], [0.126, 2.954, 0.855], [0.571, 0.254, 5.134], [1.937, 0.779, 0.881], [9.257, 7.862, 7.552], [8.814, 8.715, 9.923], [0.115, 10.562, 9.989], [6.051, 8.967, 9.603], [2.685, 0.377, 9.039], [7.152, 3.341, 0.021], [3.954, 2.484, 8.076], [0.474, 5.326, 3.111], [0.897, 9.104, 1.391], [8.393, 2.132, 2.888], [3.289, 7.065, 5.742], [0.817, 7.701, 5.724], [0.203, 2.685, 3.807], [5.589, 9.046, 4.944], [2.99, 4.321, 5.837], [4.816, 4.503, 0.103], [0.777, 7.922, 9.165], [3.693, 1.6, 5.161], [8.523, 5.735, 4.298], [6.471, 1.123, 9.237], [2.06, 5.099, 1.005], [2.658, 7.295, 0.104], [0.206, 5.236, 5.826], [4.583, 1.528, 0.062], [8.928, 8.133, 1.499], [5.468, 0.976, 3.074]], "Y": [[1.179, 1.917, 9.842], [2.246, 0.773, 6.633], [10.186, 3.849, 7.247], [7.582, 3.792, 4.085], [4.58, 6.915, 9.351], [6.9, 8.987, 7.159], [0.788, 9.261, 3.682]], "Zr": [[6.49, 5.222, 7.118], [1.309, 3.592, 2.418], [9.506, 6.324, 2.36], [1.806, 5.916, 4.776], [9.597, 6.9, 5.681], [4.232, 3.389, 4.185], [7.332, 0.282, 2.706], [5.418, 3.037, 9.588], [2.043, 9.456, 10.405], [8.847, 2.66, 0.88], [10.06, 9.547, 8.382], [9.807, 9.806, 0.943], [3.419, 6.469, 1.887], [7.968, 1.7, 8.068], [6.668, 7.104, 4.118], [4.754, 10.613, 9.357], [2.16, 8.088, 7.298], [9.752, 1.265, 4.51], [6.48, 5.003, 1.115], [9.208, 6.639, 9.246], [3.701, 0.694, 1.758], [5.533, 0.738, 5.272], [7.016, 8.133, 0.54]]}}, "structure_relaxed_by_dft": {"cubic_cell_side_angstrom": 10.724, "positions_angstrom": {"Nb": [[1.369, 5.876, 10.103], [2.933, 4.068, 7.759], [3.802, 8.556, 4.48]], "O": [[7.291, 6.558, 2.206], [1.018, 9.842, 7.492], [2.53, 6.13, 8.292], [6.102, 7.072, 7.697], [5.746, 4.083, 2.802], [2.278, 7.494, 3.329], [3.109, 2.522, 2.71], [5.231, 6.901, 0.803], [5.965, 2.771, 5.238], [8.537, 10.553, 7.511], [8.518, 4.411, 1.88], [7.884, 8.071, 5.377], [3.042, 9.535, 5.959], [3.906, 9.782, 0.465], [5.423, 10.708, 7.157], [1.336, 2.703, 7.464], [2.047, 4.027, 9.521], [9.5, 2.327, 9.114], [3.173, 9.94, 3.315], [9.681, 10.442, 2.996], [6.673, 9.11, 2.297], [10.66, 5.316, 8.798], [7.548, 0.361, 4.769], [6.854, 3.425, 7.996], [8.881, 2.454, 6.075], [8.503, 5.505, 7.271], [4.766, 7.203, 3.36], [7.5, 6.239, 10.248], [8.321, 0.561, 0.857], [3.515, 8.75, 8.714], [10.12, 7.609, 3.78], [4.738, 4.852, 8.178], [10.43, 6.228, 0.333], [3.068, 4.974, 3.358], [6.108, 5.518, 5.122], [0.099, 2.93, 0.839], [0.558, 0.256, 5.177], [1.928, 0.824, 0.892], [9.211, 7.888, 7.55], [8.826, 8.702, 9.945], [0.106, 10.559, 10.015], [6.049, 8.966, 9.663], [2.694, 0.382, 9.057], [7.137, 3.299, 0.021], [3.919, 2.506, 8.071], [0.498, 5.271, 3.089], [0.925, 9.106, 1.405], [8.374, 2.092, 2.911], [3.281, 7.068, 5.742], [0.794, 7.689, 5.779], [0.218, 2.639, 3.774], [5.567, 9.077, 4.974], [2.946, 4.333, 5.827], [4.827, 4.554, 0.013], [0.766, 7.908, 9.159], [3.684, 1.629, 5.172], [8.528, 5.756, 4.265], [6.458, 1.132, 9.183], [2.081, 5.088, 1.0], [2.659, 7.287, 0.094], [0.186, 5.22, 5.794], [4.594, 1.534, 0.055], [8.961, 8.092, 1.516], [5.474, 0.908, 3.067]], "Y": [[1.155, 1.912, 9.823], [2.251, 0.79, 6.66], [10.167, 3.859, 7.241], [7.573, 3.81, 4.067], [4.609, 6.898, 9.36], [6.911, 8.996, 7.1], [0.812, 9.275, 3.712]], "Zr": [[6.467, 5.242, 7.052], [1.317, 3.544, 2.382], [9.534, 6.284, 2.358], [1.78, 5.913, 4.76], [9.577, 6.901, 5.68], [4.228, 3.434, 4.198], [7.339, 0.208, 2.762], [5.41, 3.034, 9.538], [2.053, 9.458, 10.4], [8.82, 2.608, 0.895], [10.043, 9.556, 8.394], [9.817, 9.781, 0.965], [3.422, 6.484, 1.89], [7.957, 1.716, 8.016], [6.7, 7.218, 4.012], [4.763, 10.598, 9.353], [2.161, 8.09, 7.305], [9.734, 1.257, 4.524], [6.483, 4.964, 1.095], [9.194, 6.643, 9.219], [3.699, 0.708, 1.759], [5.501, 0.748, 5.276], [7.029, 8.104, 0.577]]}}, "run_times": ["melt and quench on the learned potential PET-MAD-S 1.6 (with VASP's single points, to correct its pressure), 6 runs (97 to 103 atoms): 6,269 to 16,049 s each on 4 vCPUs (AMD EPYC).", "r²SCAN+rVV10 relaxation in VASP, 6 runs (97 to 103 atoms): 317 to 990 s each on 16 vCPUs (AMD EPYC).", "r²SCAN response to a field in VASP, 4 runs (100 to 103 atoms): 1,390 to 2,347 s each on 16 vCPUs (AMD EPYC, Intel Xeon).", "r²SCAN+rVV10 force constants in VASP, 4 runs (100 to 103 atoms): 513 to 996 s each on 16 vCPUs (AMD EPYC, Intel Xeon).", "r²SCAN+rVV10 elastic constants in VASP, 6 runs (97 to 103 atoms): 788 to 1,267 s each on 16 vCPUs (AMD EPYC, Intel Xeon).", "HSE06 levels in VASP, 4 runs (100 to 103 atoms): 299 to 452 s each on 16 vCPUs (AMD EPYC).", "r²SCAN optical spectrum in VASP, 4 runs (100 to 103 atoms): 656 to 1,332 s each on 16 vCPUs (AMD EPYC, Intel Xeon)."]}